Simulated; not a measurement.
{"film": "amorphous In–Ga oxide (In:Ga = 1:1)", "defect": "one H in an oxygen vacancy", "method": "Plane-wave PAW DFT in VASP 6.6.1, with the potentials In_d, Ga_d_GW, Zn, O and H, at 450 eV, in a periodic amorphous cell of about 72 metal atoms, made self-consistent at the one k-point (¼, ¼, ¼). Each run begins with a rough one in PBEsol, which in a charged cell gives a BRMIX warning, as it starts from neutral atoms. Every run is a single point at a structure that r²SCAN relaxed in our DFT code, in a cell that a learned potential had quenched. A defect's structure is a minimum from a search about one site. It needn't be the lowest there, nor its charge the stable one. The cell has one defect for about 100 O, and a uniform background cancels any charge. Its O are matched to the perfect film's by the least movement, which also names any vacant site, and a distance from the defect is from the nearest of that site and its H. r²SCAN and LAK are meta-GGAs, and HSE06 is a screened hybrid. A quadrupole coupling, as NMR sees it, is C_Q = eQV_zz/h, where V_zz is the largest principal value in size of the electric field gradient at the nucleus, with the atoms at rest and no spin. η is that tensor's asymmetry, from 0 to 1, and near 1 the sign of C_Q means little. Q is 2.85783 for ²H, −25.58 for ¹⁷O, 772 for ¹¹⁵In, 107 for ⁷¹Ga and 122 for ⁶⁷Zn, in mb (Pyykkö, Mol. Phys. 116, 1328, 2018), the last good to 8%. The cores are frozen, so their polarisation is left out. The atoms described are any H, any hydroxyl's O, the nearest metal to any H on metal and, where electrons are trapped, the nearby metal or pair of metals whose spheres gain most s electrons in r²SCAN. Beside an H, those must also match the metals that hold the electrons in our DFT code. If that leaves no O or no metal, the most changed one is added, which is that within 4 Å whose 1s level the defect moves most, up or down. In, Ga and Zn count as bonded to O within 2.65, 2.35 and 2.5 Å, and to H within 2.45, 2.2 and 2.25, and H to O within 1.3.", "film's_making": "The film is modelled by 8 cubic, periodic and stoichiometric cells of 180 atoms, with no surface and no hydrogen of their own. A learned potential cooled each from a melt, at 10 K/ps from 1,900 to 700 K, at no pressure. r²SCAN relaxed the cells to zero pressure, though a cube keeps a shear stress of about 1 GPa, and aged them: it put a vacancy (neutral, and +2) or a proton at each O, or a hydride beside each metal atom, relaxed, undid that and relaxed again, and kept any form that was over 0.04 eV lower with no O–O or metal–metal bond. A wider search can still find lower ones. A sputtered or ALD film isn't made so, and its structure may differ.", "known_errors": "Against PySCF's r²SCAN with all electrons in 11 small molecules, the gradients at In, Ga and Zn were on average 10 to 12% too small with the usual potentials, and 2 to 4% with semicore ones, which free the next s and p shells. With either they were about 4% too small at O, and 3% too large at H. In four cells of amorphous InGaZnO₄, semicore potentials raised In's by 10%, Ga's by 9% and Zn's by 4%. No value here is corrected for that. In five defects' cells with the usual potentials, a cutoff of 600 eV or four k-points moved an element's in r²SCAN by under 1% on average. No larger cell was tried, and no second code has repeated a film.", "lab_check": "Against seven measured couplings of Zn, Ga and O in crystalline oxides and hydroxides, r²SCAN's median miss was 20%, which misses our bar of 15%, LAK's 20% and HSE06's 18%. r²SCAN's were 20 to 26% too small at three Ga, 43% at the one Zn, and up to 17% too large at three O. With semicore potentials, which we tried afterwards, its median miss was 18%. We found none at In or H, or in a film.", "series": "Quadrupole couplings: single H atoms in oxygen vacancies in amorphous In–Ga oxide (In:Ga = 1:1)", "cell": {"name": "cell 4, site 131", "atoms_with_no_defect": "In36 Ga36 O108", "side_Å": 13.31, "film's_density_g/cm³": 6.02}, "charge": "−1", "hydrogen_is": "H on metal", "metals_about_the_vacant_site_in_the_perfect_film": "In2Ga", "atoms_within_4_Å_of_the_defect_or_described_below,_by_their_numbers_in_this_cell,_xyz_in_Å": "the vacant site: 0.54 -0.53 0.46; H 179: 0.00 0.00 0.00; Ga 51: 0.54 0.77 -1.22; In 7: 0.47 -2.24 0.89; In 29: 1.45 0.03 2.25; O 127: 0.27 2.55 -0.71; O 150: -2.57 0.05 -0.75; O 103: 3.08 0.52 1.04; O 100: -0.29 -0.76 3.16; O 109: 2.15 0.20 -1.93; O 148: -0.43 0.60 -2.81; O 121: 0.37 1.83 2.49; O 114: 0.48 -2.18 -2.33; Ga 46: -1.37 2.93 0.00; O 140: -1.02 -3.36 -0.10; O 131: 3.37 -2.21 -0.32; O 139: -2.32 2.14 1.37; In 14: 2.59 -1.88 -2.28; Ga 48: 4.22 -0.67 0.21; In 31: -1.45 1.01 3.28; Ga 62: 0.11 -0.91 -3.67; O 115: 0.10 -3.86 2.31; In 27: -2.49 1.19 -2.66; In 16: -3.85 0.70 0.80", "about_this_form": ["A wider search in r²SCAN has since found a lower form at this site and charge.", "Its H is bonded as at charge +1, and metals nearby trap the two further electrons. Except in Ga-rich films with no In, such forms nearly always lie over their site's form at +1 in HSE06, even with the Fermi level at the conduction edge."], "nuclei": [{"nucleus": "²H of atom 179", "is": "an H on metal", "neighbours_(and_how_many_O_each_metal_has)": "Ga at 1.54 Å (3 O); nearest O at 2.66 and 2.68 Å", "C_Q_MHz": {"r²SCAN": 0.082, "LAK": 0.086, "HSE06": 0.083}, "η": {"r²SCAN": 0.08, "LAK": 0.08, "HSE06": 0.08}}, {"nucleus": "¹⁷O of atom 100", "is": "the most changed O within 4 Å", "neighbours_(and_how_many_O_each_metal_has)": "In at 2.11 Å (4 O), In at 2.11 Å (6 O), In at 2.12 Å (6 O)", "from_the_defect_Å": 2.83, "in_the_perfect_film": "In at 2.17 Å (5 O), In at 2.17 Å (5 O), In at 2.19 Å (6 O), In at 2.31 Å (6 O)", "moved_from_there_Å": 0.09, "in_the_perfect_film_in_r²SCAN": {"C_Q_MHz": -1.72, "η": 0.8}, "C_Q_MHz": {"r²SCAN": 4.38, "LAK": 3.95, "HSE06": 4.66}, "η": {"r²SCAN": 0.54, "LAK": 0.57, "HSE06": 0.57}}, {"nucleus": "⁷¹Ga of atom 51", "is": "the nearest metal to an H on metal", "neighbours": "O at 1.85, 1.87 and 1.88 Å; H at 1.54 Å; nearest metal Ga at 3.00 Å", "from_the_defect_Å": 1.54, "in_the_perfect_film": "O at 1.83, 1.85, 1.85 and 1.85 Å; nearest metal Ga at 3.03 Å", "moved_from_there_Å": 0.32, "in_the_perfect_film_in_r²SCAN": {"C_Q_MHz": 12.8, "η": 0.17}, "C_Q_MHz": {"r²SCAN": -23.8, "LAK": -23.7, "HSE06": -24.4}, "η": {"r²SCAN": 0.64, "LAK": 0.64, "HSE06": 0.64}}, {"nucleus": "¹¹⁵In of atom 7", "is": "a metal with a share of the trapped electrons", "neighbours": "O at 2.11 and 2.18 Å; nearest metal In at 2.83 Å", "from_the_defect_Å": 1.76, "in_the_perfect_film": "O at 2.10, 2.12, 2.14, 2.14, 2.31 and 2.36 Å; nearest metal In at 3.08 Å", "moved_from_there_Å": 1.6, "s_electrons_gained_in_r²SCAN": 0.32, "in_the_perfect_film_in_r²SCAN": {"C_Q_MHz": -179, "η": 0.29}, "C_Q_MHz": {"r²SCAN": -503, "LAK": -508, "HSE06": -532}, "η": {"r²SCAN": 0.88, "LAK": 0.84, "HSE06": 0.86}}, {"nucleus": "¹¹⁵In of atom 29", "is": "a metal with a share of the trapped electrons", "neighbours": "O at 2.09, 2.11, 2.11 and 2.13 Å; nearest metal In at 2.83 Å", "from_the_defect_Å": 2.08, "in_the_perfect_film": "O at 2.09, 2.09, 2.09, 2.13 and 2.17 Å; nearest metal Ga at 3.21 Å", "moved_from_there_Å": 0.13, "s_electrons_gained_in_r²SCAN": 0.05, "in_the_perfect_film_in_r²SCAN": {"C_Q_MHz": 254, "η": 0.13}, "C_Q_MHz": {"r²SCAN": 221, "LAK": 225, "HSE06": 235}, "η": {"r²SCAN": 0.57, "LAK": 0.5, "HSE06": 0.58}}], "other_atoms_within_4_Å": {"columns": "the atom (and its neighbours), its distance from the defect in Å, C_Q in MHz in the perfect film in r²SCAN, the same here in r²SCAN, LAK and HSE06, and η here in r²SCAN", "rows": ["O 127 (Ga3) 2.66 6.26 6.12 5.77 6.31 0.49", "O 150 (In3) 2.68 4.04 4.14 3.87 4.32 0.33", "O 103 (InGa2) 2.81 5.71 5.73 5.30 5.93 0.18", "O 109 (In2Ga) 2.90 5.23 5.49 5.17 5.69 0.26", "O 148 (InGa2) 2.91 5.72 4.33 3.98 4.58 0.71", "O 121 (In3) 3.11 5.52 5.59 5.17 5.85 0.54", "O 114 (InGa2) 3.22 5.44 5.01 4.66 5.23 0.33", "Ga 46 (4 O) 3.23 -19.0 -18.7 -18.8 -19.7 0.74", "O 140 (In2Ga) 3.28 4.74 5.10 4.78 5.29 0.24", "O 131 (In2Ga) 3.38 4.24 4.53 4.27 4.75 0.40", "O 139 (In3Ga, was In2Ga) 3.44 2.75 -2.08 -2.00 -2.12 0.31", "In 14 (6 O) 3.68 -141 -153 -150 -161 0.54", "Ga 48 (4 O) 3.69 5.3 -4.5 -4.4 -4.6 0.90", "In 31 (6 O) 3.73 211 254 253 268 0.39", "Ga 62 (4 O) 3.78 24.7 21.8 21.6 22.5 0.42", "O 115 (In4) 3.83 -3.30 -2.75 -2.60 -2.92 0.89", "In 27 (6 O, was 5 O) 3.83 182 -111 -109 -118 0.65", "In 16 (6 O) 4.00 -162 143 142 -151 0.99"]}, "run_times": ["r²SCAN ground state, with core levels and field gradients, in VASP, 2 runs (180 atoms): 620 to 800 s each on 16 vCPUs (AMD EPYC, Intel Xeon).", "LAK ground state, with core levels and field gradients, in VASP (180 atoms): 1,174 s on 16 vCPUs (AMD EPYC).", "HSE06 ground state, with core levels and field gradients, in VASP (180 atoms): 2,993 s on 16 vCPUs (AMD EPYC)."]}